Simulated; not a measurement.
{"formula": "Ag2WO4", "space_group": "Pnnm", "property": "the optical frequencies, with the atoms that move in each", "method": {"name": "lattice dynamics at Γ, starting from the crystal as relaxed in PBE", "program": "our DFT code", "run_in": "PBE", "as_run": ["Our DFT code calculated the vibrations at Γ by perturbation theory in PBE, for the relaxed crystal."], "in_general": "The harmonic frequencies at the zone centre of the primitive cell are calculated in the ground state's own method and magnetic order, for a metal or an insulator. They leave out the longitudinal shift, anharmonicity and the rest of the zone, so they can't show that a crystal is stable. Against 15 or more crystals' measurements, r²SCAN's and HSE06's highest frequency was typically 2 or 3% off, more if soft. Our DFT code gives the force constants, or VASP the forces on displaced atoms, from which our own scripts take them. The scripts impose the crystal's symmetry and the acoustic sum rule, and find the modes."}, "notes": ["Our DFT code calculated the vibrations at Γ by perturbation theory in PBE, for the relaxed crystal."], "caution": "Some of these results are doubtful; see the notes after them.", "values": {"lowest_optical_vibration_at_Γ_in_cm⁻¹": -10, "highest_vibration_at_Γ_without_the_longitudinal_shift_in_cm⁻¹": 856}, "structure": {"cell": {"a": 6.179, "b": 10.206, "c": 12.76}, "sites": [["Ag", "2a", 0, 0, 0], ["Ag", "2c", 0, 0.5, 0], ["Ag", "4e", 0, 0, 0.2829], ["Ag", "8h", 0.0131, 0.2454, 0.1435], ["W", "4f", 0, 0.5, 0.3606], ["W", "4g", 0.4831, 0.7257, 0], ["O", "4g", 0.2969, 0.3896, 0], ["O", "4g", 0.3391, 0.9158, 0], ["O", "8h", 0.1642, 0.6546, 0.3932], ["O", "8h", 0.1853, 0.1736, 0.3914], ["O", "8h", 0.1893, 0.426, 0.2722]], "relaxed_in": "PBE", "starting_structure": "a calculated one from the Materials Project"}, "notes_on_the_results": {"notes": ["Optical vibrations at Γ in cm⁻¹, each with the element that has the largest share of its kinetic energy: 10i (60% Ag), 7 (78% Ag), 15 (68% Ag), 24 (93% Ag), 27 (54% Ag), 27 (87% Ag), 28 (43% Ag), 30 (79% Ag), 33 (99% Ag), 34 (91% Ag), 36 (46% W), 38 (61% Ag), 38 (95% Ag), 39 (96% Ag), 41 (98% Ag), 41 (98% Ag), 42 (67% Ag), 43 (67% Ag), 44 (91% Ag), 46 (65% Ag), 46 (98% Ag), 50 (97% Ag), 50 (64% Ag), 51 (63% Ag), 53 (79% Ag), 54 (41% Ag), 55 (62% Ag), 56 (86% Ag), 58 (95% Ag), 59 (97% Ag), 60 (86% Ag), 62 (97% Ag), 63 (79% Ag), 64 (86% Ag), 64 (87% Ag), 64 (63% Ag), 65 (87% Ag), 68 (82% Ag), 69 (81% Ag), 71 (97% Ag), 71 (49% W), 71 (70% Ag), 72 (96% Ag), 76 (52% W), 83 (47% W), 99 (60% Ag), 100 (67% Ag), 101 (59% Ag), 102 (47% Ag), 103 (52% Ag), 103 (77% W), 104 (56% Ag), 106 (78% W), 113 (54% W), 117 (61% O), 117 (52% W), 119 (82% Ag), 119 (81% Ag), 130 (65% O), 144 (57% O), 145 (55% O), 153 (44% Ag), 154 (53% Ag), 154 (47% Ag), 155 (54% Ag), 160 (92% O), 160 (94% O), 170 (53% O), 172 (79% W), 173 (79% W), 173 (58% O), 181 (40% W), 186 (72% O), 186 (55% O), 186 (42% W), 192 (59% O), 195 (62% O), 195 (58% W), 196 (56% W), 201 (85% O), 202 (84% O), 205 (86% O), 210 (89% O), 216 (77% O), 218 (88% O), 223 (69% O), 228 (75% O), 240 (98% O), 247 (95% O), 251 (98% O), 255 (93% O), 269 (84% O), 275 (88% O), 283 (99% O), 285 (94% O), 288 (97% O), 294 (98% O), 300 (81% O), 306 (83% O), 312 (90% O), 315 (91% O), 318 (91% O), 321 (91% O), 322 (92% O), 323 (89% O), 324 (91% O), 324 (96% O), 325 (88% O), 332 (96% O), 334 (85% O), 344 (91% O), 345 (91% O), 349 (99% O), 355 (92% O), 357 (88% O), 358 (99% O), 358 (90% O), 366 (93% O), 368 (90% O), 370 (94% O), 370 (93% O), 373 (92% O), 383 (93% O), 399 (99% O), 408 (96% O), 411 (97% O), 414 (96% O), 444 (99% O), 445 (99% O), 450 (100% O), 452 (100% O), 478 (99% O), 479 (99% O), 522 (96% O), 525 (95% O), 530 (97% O), 542 (97% O), 563 (94% O), 565 (94% O), 603 (96% O), 609 (94% O), 635 (96% O), 638 (95% O), 644 (95% O), 667 (96% O), 713 (91% O), 718 (91% O), 719 (92% O), 744 (91% O), 747 (91% O), 749 (91% O), 750 (92% O), 757 (91% O), 767 (92% O), 776 (91% O), 778 (90% O), 779 (91% O), 835 (97% O), 835 (98% O), 840 (97% O), 845 (98% O), 851 (97% O), 851 (97% O), 854 (96% O), 856 (96% O). In a polar crystal these are the transverse frequencies.", "The lowest frequency is too near zero to tell whether the crystal would distort, since for such a vibration a real one under 20 cm⁻¹ can't be told from an imaginary one.", "By site, the lowest vibration's kinetic energy is 50% Ag3 and 18% O5.", "With an imaginary vibration, no element's frequency in step with its copies is given, nor the root mean square of all."], "on_the_method": {"caveats": ["The lowest frequency is too near zero to tell whether the crystal would distort, since for such a vibration a real one under 20 cm⁻¹ can't be told from an imaginary one."]}}, "run_times": {"this_calculation": ["Our DFT code, PBE DFPT Γ-point phonons with their ground state (56 atoms, 24 k-points): 2.7 h on 16 vCPUs (AMD EPYC)."]}}